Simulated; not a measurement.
{"formula": "Ca2Fe2O7", "space_group": "Imma", "property": "band gap", "method": {"name": "HSE06, without phonons or spin–orbit coupling", "program": "dft", "known_error": "In our tests on 44 magnetic insulators of 3d metals, HSE06 missed the measured gap, mostly an edge of absorption, by 0.7 eV on average, and was usually too wide."}, "notes": ["Those differ slightly, which adds to the error of any difference between the runs, and can by itself fail a check.", "HSE06 can hold up moments and open a false gap in a compound that is really a metal, as many with one d electron or a mixed valence are.", "Coordinates of k are in the reciprocal axes of the conventional cell.", "The remaining notes are on the crystal's structure and ground state.", "r²SCAN+U can choose the wrong magnetic order, or give one to a crystal that really has none."], "caution": "The crystal's structure or ground state is in some doubt; see the notes after the results.", "structure": {"cell": {"a": 6.95, "b": 9.746, "c": 7.17}, "sites": [["Ca", "4a", 0, 0, 0], ["Ca", "4c", 0.25, 0.25, 0.25], ["Fe", "4b", 0, 0, 0.5], ["Fe", "4d", 0.25, 0.25, 0.75], ["O", "4e", 0, 0.25, 0.8482], ["O", "8h", 0, 0.091, 0.2796], ["O", "16j", 0.2032, 0.1192, 0.5666]], "relaxed_in": "r²SCAN+U (U = 2.5 eV on Fe)", "starting_structure": "a guess, made by putting other elements into another crystal's structure, and relaxing or resizing it with learned potentials"}, "values": {"band_gap_eV": 0.21, "gap_type": "indirect", "valence_top_at": "zone-boundary point k = (0.5, 0, 0.5)", "conduction_bottom_at": "Γ", "least_direct_gap_eV": 0.36, "least_direct_gap_at": "Γ", "sizes_of_the_largest_moments_within_atomic_spheres_μB": {"Fe": 2.8}}, "ground_state": {"method": "r²SCAN+U", "program": "dft", "energy_above_hull_meV_per_atom": 135, "band_gap_eV": 0.0, "magnetic_order": "antiferromagnetic", "kind_of_order_is_decided_in_this_method": false}, "notes_on_the_results": {"notes": ["The remaining notes are on the crystal's structure and ground state.", "The magnetic order is undecided, since the lowest states are too close to rank with confidence.", "In its magnetic order, a distortion shifts atoms by up to 0.02 Å, which is averaged out in the structure that is given.", "The crystal comes out as a metal with its U, which suits insulators: a U favours moments, and an order of charges or orbitals that would open a gap can be missed."]}, "run_times": {"this_property": ["HSE06 single point with band energies, 3 runs (22 atoms, 4×4×4 k-mesh, bands at 5 k-points, spin-polarised): 2.3 to 2.4 min each on 16 vCPUs (AMD EPYC), summing to 6.9 min.", "PBEsol+U single point, 6 runs (22 atoms, 16 k-points, spin-polarised): 12 to 16 s each on 4 vCPUs (AMD EPYC), summing to 87 s.", "PBEsol+U search for the lowest filling of the orbitals (22 atoms, 16 k-points, spin-polarised, light settings): 15 s on 4 vCPUs (AMD EPYC).", "HSE06 single point with band energies (22 atoms, 4×4×4 k-mesh, bands at 6 k-points, spin-polarised): 16 min on 16 vCPUs (AMD EPYC).", "Together these used 6.2 vCPU-hours."]}}